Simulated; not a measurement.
{"series": "The Σ33 (714)[11-2] symmetric tilt boundary in fcc crystals", "what_changes": "the crystal", "about": "These values are gathered from the members' own records, and the series may have further members that aren't given here. A pair of members is compared in the methods that have both. The methods disagree on it if two put it in opposite orders, each by more than any stated margin, and it's otherwise too close to tell if one is within that margin. Signs are counted likewise. A percentage is null where the mean size is within the margin. Agreement between methods doesn't show that they're right.", "quantities": [{"quantity": "the boundary's energy, in J/m²", "methods_and_checks": ["DFT at 0 K in the DFT code, on the lowest form that a search with potentials found, but for any that was set aside. r²SCAN relaxed it, and PBEsol and RPBE are single points, scaled to their own bulk volumes. The parted faces keep the boundary's repeat, with no larger reconstruction, and may keep part of the boundary. This sort missed its lab check, of clean boundaries in metals. The median of three of our higher-energy boundaries stood for a polycrystal. The energies were measured hot, and ours are at 0 K. Works of separation are unchecked."], "members": [{"member": "Al", "r²SCAN": 0.672, "PBEsol": 0.565, "RPBE": 0.501}, {"member": "Cu", "r²SCAN": 0.901, "PBEsol": 0.942, "RPBE": 0.732}, {"member": "Ir", "r²SCAN": 1.909, "PBEsol": 2.063, "RPBE": 1.731}, {"member": "Rh", "note": "With all its atoms free, the cleaved cell's thin grains or its second boundary changed, and r²SCAN's work of separation was 3.93 J/m². So the half of it around that boundary was held, which can leave the work a few per cent high.", "r²SCAN": 1.587, "PBEsol": 1.743, "RPBE": 1.42}], "agreement": {"margin": 0.02, "all methods": {"on_each_member's_sign": {"agree": 4, "disagree": 0}, "on_each_pair's_order": {"agree": 6, "disagree": 0}}, "PBEsol against r²SCAN": {"on_each_member's_sign": {"agree": 4, "disagree": 0}, "on_each_pair's_order": {"agree": 6, "disagree": 0}, "mean_difference": 0.061, "mean_absolute_difference_as_percent_of_the_mean_size": 9.0, "mean_absolute_difference_in_changes_between_members_as_percent_of_their_mean_size": 20.5}, "RPBE against r²SCAN": {"on_each_member's_sign": {"agree": 4, "disagree": 0}, "on_each_pair's_order": {"agree": 6, "disagree": 0}, "mean_difference": -0.171, "mean_absolute_difference_as_percent_of_the_mean_size": 13.5, "mean_absolute_difference_in_changes_between_members_as_percent_of_their_mean_size": 0.8}}}, {"quantity": "the work of separation, in J/m²", "methods_and_checks": ["DFT at 0 K in the DFT code, on the lowest form that a search with potentials found, but for any that was set aside. r²SCAN relaxed it, and PBEsol and RPBE are single points, scaled to their own bulk volumes. The parted faces keep the boundary's repeat, with no larger reconstruction, and may keep part of the boundary. This sort missed its lab check, of clean boundaries in metals. The median of three of our higher-energy boundaries stood for a polycrystal. The energies were measured hot, and ours are at 0 K. Works of separation are unchecked."], "members": [{"member": "Al", "r²SCAN": 1.62, "PBEsol": 1.8, "RPBE": 1.35}, {"member": "Cu", "r²SCAN": 2.94, "PBEsol": 3.1, "RPBE": 2.06}, {"member": "Ir", "r²SCAN": 4.58, "PBEsol": 4.87, "RPBE": 3.71}, {"member": "Rh", "note": "With all its atoms free, the cleaved cell's thin grains or its second boundary changed, and r²SCAN's work of separation was 3.93 J/m². So the half of it around that boundary was held, which can leave the work a few per cent high.", "r²SCAN": 3.96, "PBEsol": 4.31, "RPBE": 3.12}], "agreement": {"margin": 0.04, "all methods": {"on_each_member's_sign": {"agree": 4, "disagree": 0}, "on_each_pair's_order": {"agree": 6, "disagree": 0}}, "PBEsol against r²SCAN": {"on_each_member's_sign": {"agree": 4, "disagree": 0}, "on_each_pair's_order": {"agree": 6, "disagree": 0}, "mean_difference": 0.245, "mean_absolute_difference_as_percent_of_the_mean_size": 7.5, "mean_absolute_difference_in_changes_between_members_as_percent_of_their_mean_size": 6.9}, "RPBE against r²SCAN": {"on_each_member's_sign": {"agree": 4, "disagree": 0}, "on_each_pair's_order": {"agree": 6, "disagree": 0}, "mean_difference": -0.715, "mean_absolute_difference_as_percent_of_the_mean_size": 21.8, "mean_absolute_difference_in_changes_between_members_as_percent_of_their_mean_size": 18.8}}}, {"quantity": "the excess volume, in Å³/Å²", "methods_and_checks": ["DFT at 0 K in the DFT code, on the lowest form that a search with potentials found, but for any that was set aside. r²SCAN relaxed it, and PBEsol and RPBE are single points, scaled to their own bulk volumes. The parted faces keep the boundary's repeat, with no larger reconstruction, and may keep part of the boundary. This sort missed its lab check, of clean boundaries in metals. The median of three of our higher-energy boundaries stood for a polycrystal. The energies were measured hot, and ours are at 0 K. Works of separation are unchecked."], "members": [{"member": "Al", "r²SCAN": 0.42}, {"member": "Cu", "r²SCAN": 0.29}, {"member": "Ir", "r²SCAN": 0.41}, {"member": "Rh", "note": "With all its atoms free, the cleaved cell's thin grains or its second boundary changed, and r²SCAN's work of separation was 3.93 J/m². So the half of it around that boundary was held, which can leave the work a few per cent high.", "r²SCAN": 0.34}]}]}